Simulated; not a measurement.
{"fragment": "CN", "formula": "CN", "covered_by": "CH*, 8 in the cell, or 7.8 a nm²", "face": "Ir(111)", "about": "Part of a network of reactions for the thermal atomic layer deposition of Ir on itself. The slab was cut from the crystal at rev-vdW-DF2's lattice (a = 3.859 Å), and is 11.1 Å thick, with its lowest 67% of atoms held. In rev-vdW-DF2's tests of this slab with Cl, CO and an adatom, a finer k-mesh than the energies' moved an energy of adsorption by up to 0.02 eV (1.0%), a wider cell (where the site was the same) by 0.05 eV (2.3%), and more held layers by 0.06 eV (2.9%), where the percentages are of those energies' mean size.", "method": "Plane-wave PAW DFT in our DFT code. rev-vdW-DF2 made the structures and vibrations, from starts that learned potentials proposed, and r²SCAN+rVV10, optB88-vdW and RPBE are single points on those structures. optB88-vdW is close kin to rev-vdW-DF2, so their agreement shows little. RPBE has no dispersion, so it binds large fragments too weakly, to the slab and to each other. A star marks what is adsorbed. Energies are electronic, with no zero-point energy unless they say so. PET-MAD ran with D3 dispersion. The slab is Ir96, with its lowest 64 atoms held, in a cell of 1.03 nm² by 27.5 Å, with a dipole correction. Its k-mesh is 2×2 shifted for structures and 3×3 shifted for energies, which are extrapolated from a Gaussian smearing of 0.2 eV. Each energy had a search for lower electronic states. rev-vdW-DF2's also tested for a magnet, and the other methods have spin only where it found one. In a bond or a structure the slab's atoms are marked (s) and the layer's (l), and z is from the slab's highest atom under the layer alone. Atoms count as bonded within 1.22 times the sum of their covalent radii plus 0.1 Å, and hollows of different stacking aren't told apart. Wavenumbers are with the slab held still, so by the reduced mass the stretch of a bond to one of its atoms is too low, by up to about half where that atom is much the lighter. The layer is held still too, so the stretch of a heavy atom's bond to one of its light atoms can be several times too low. The layer's copies are spectators, and whatever the equation names is added to them. Every structure has that same count, which stay whole on the slab but are arranged anew, and its energy is taken against the layer alone, as its own search arranged it, which needn't be the lowest way. What is added can squeeze the spectators into the rest of a small cell, which can cost more than on a wide face at this coverage. Only a metal atom that is added, bare or in a complex, may bond to spectators, and not if one of its ligands is their like. Any other bond to one counts as another species, and so as another step. Whether such a layer would form, or last at a process's temperature, isn't tested here.", "the_layer_alone_in_rev-vdW-DF2": {"copies_by_their_bonds": {"C to 3 Ir": 8}}, "known_errors": ["Against 9 binding energies of H, O and small molecules on Ru, Rh and Ir, derived from measurements, the mean absolute error was 0.33 eV (29% of the mean size) in rev-vdW-DF2, 0.49 (43%) in r²SCAN+rVV10, 0.33 (29%) in optB88-vdW and 0.29 (25%) in RPBE. In rev-vdW-DF2, all of them were too strong. RPBE's error is mostly that of NH₃ and two alkanes, which it binds too weakly or not at all. In rev-vdW-DF2, 7 differences between them of over 0.2 eV (0.61 on average) were 25% off, and 100% had the right sign. So rev-vdW-DF2 missed our pass mark (0.2 eV and 25%, with differences under 50% off and 85% right in sign). Trends between faces are barely tested. No measured case had a halogen, a precursor or a large ligand, or was on Mo or a compound.", "That check is of clean faces. Among spectators only two values were checked, water's binding among O on Ru and CO's barrier to burning among O on Rh (with 0.44 of a layer, against the measured 0.5), and the mean absolute error was 0.18 eV (20% of the mean size) in rev-vdW-DF2, 0.33 (37%) in r²SCAN+rVV10, 0.18 (21%) in optB88-vdW and 0.27 (30%) in RPBE. These are too few for a pass.", "A lower arrangement may exist. A fragment that is no step's reactant has seldom had such a start.", "Of 161 random states and tops on covered faces, a search twice as long from another seed found one lower by over 0.1 eV for 29 (18%), by 1.12 eV at most, and only a higher one for 25. It found one for 1 of the 2 that had none.", "In 14 random cases with no spin in the narrower cells, VASP's r²SCAN+rVV10 gave the saddles' heights over their two ends within 0.008 eV of this program's on average (1.0% of their mean size), and 0.04 eV at worst."], "search": "The learned potential PET-MAD relaxed 56 starts, and then 48 changes to the lowest. Some were set aside, as two spectators came within bonding distance (1 start). Another learned potential relaxed the lowest again. DFT relaxed 5 of the proposed structures.", "reaction": "CH4(g) + NH3(g) → CN* + 3.5 H2(g)", "its_energy_eV": {"covered": {"rev-vdW-DF2": 2.3, "r²SCAN+rVV10": 2.52, "optB88-vdW": 2.18, "RPBE": 2.78, "range": "0.60 eV, 25% of their mean size (0.34 eV without RPBE)", "signs": "agree"}, "clean": {"rev-vdW-DF2": 2.4, "r²SCAN+rVV10": 2.53, "optB88-vdW": 2.34, "RPBE": 2.92}}, "rise_from_the_clean_face_eV": {"rev-vdW-DF2": -0.1, "r²SCAN+rVV10": -0.01, "optB88-vdW": -0.17, "RPBE": -0.15, "range": "0.16 eV, 149% of their mean size (0.16 eV without RPBE)", "signs": "too near zero to tell"}, "in_rev-vdW-DF2": {"bonded": "C to 1 Ir", "bonded_on_the_clean_face": "C to 2 Ir; N to 1 Ir", "bonds_to_the_slab_Å": {"C1–Ir(s)": [1.97]}, "own_bonds_Å": {"C1–N2": 1.17}, "bader_charge_e": -0.5, "bader_charges_e": {"C1": 0.72, "N2": -1.23}, "work_function_eV": {"the_layer_alone": 4.19, "with_it": 5.16}, "wavenumbers_cm-1": "79 87 373 388 420 2094", "to_the_nearest_spectators_Å": ["C1–C(l) 3.18", "C1–C(l) 3.20", "C1–C(l) 3.27"], "structure_Å": "C1 0.00 0.00 1.84; N2 -0.01 -0.03 3.01; Ir(s) -0.01 -0.01 -0.13; C(l) 2.63 -1.65 1.14; C(l) -2.74 1.52 1.20; C(l) -0.06 -3.21 1.21"}, "run_times": ["a search for a fragment's layers with the learned potential PET-MAD (136 atoms): 1,180 s on 16 vCPUs (AMD EPYC).", "anneals by molecular dynamics, and relaxations with a learned potential, and not DFT (112 atoms): 98 s on one shared H100.", "relaxations with a learned potential, and not DFT, 2 runs (112 to 114 atoms): 1 s each on one shared H100.", "rev-vdW-DF2 relaxation of a slab in our DFT code, 9 runs (112 to 114 atoms): 75 to 237 s each on 16 vCPUs (AMD EPYC, Intel Xeon).", "rev-vdW-DF2 single point on a slab in our DFT code, with a search for lower electronic states, 3 runs (112 to 114 atoms): 88 to 494 s each on 16 vCPUs (AMD EPYC, Intel Xeon).", "a search for a fragment's poses with the learned potential PET-MAD (98 atoms): 152 s on 16 vCPUs (AMD EPYC).", "a search for a fragment's poses among spectators with the learned potential PET-MAD (114 atoms): 318 s on 16 vCPUs (AMD EPYC).", "r²SCAN+rVV10 single point on a slab in our DFT code, with a search for lower electronic states, 2 runs (112 to 114 atoms): 234 to 405 s each on 16 vCPUs (AMD EPYC, Intel Xeon).", "optB88-vdW single point on a slab in our DFT code, with a search for lower electronic states, 2 runs (112 to 114 atoms): 79 to 85 s each on 16 vCPUs (AMD EPYC).", "RPBE single point on a slab in our DFT code, with a search for lower electronic states, 2 runs (112 to 114 atoms): 56 to 201 s each on 16 vCPUs (AMD EPYC, Intel Xeon).", "rev-vdW-DF2 force constants of an adsorbate by finite differences in our DFT code (114 atoms): 799 s on 16 vCPUs (Intel Xeon)."]}